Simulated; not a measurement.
{"formula": "BaSrBr4", "space_group": "R-3m", "property": "orbital make-up of the electronic states", "method": {"name": "r²SCAN+rVV10, with Löwdin's projections of the states", "program": "our DFT code", "known_error": "In our tests on 61 crystals, our DFT code and VASP agreed within 0.05 eV on a centre and 1 point on a share nine times in ten, but another choice of orbitals often changes a share by 10 to 60% of itself, and typically moves a centre by 0.1 eV, or by 0.3 for an early metal's d and 0.7 for a metal's p."}, "notes": ["Our DFT code projects the states on free atoms' orbitals, made orthogonal by Löwdin's method, and our own script averages over energy, so counts and shares are approximate.", "A shell's centre is the mean energy of the middle 80% of its filled states, over all its element's atoms, and its marks are the means around their 10% and 90% points. Its count includes its share of the bonds, so a formally empty shell has one too.", "Energies are from the valence-band top, and states are counted down to −17 eV. A shell may have gaps between its marks, so its centre is a mean and needn't be a level. Weight in a distant band can pull a mark far out, and the centre too.", "The shares of the highest filled and the lowest empty state are means over any states that are degenerate with them. Those within 0.3 eV can differ, since a flatter band nearby can outweigh that state.", "The rest of the states lies in shells that aren't named, such as most elements' outer s, or in no orbital, as between the atoms. At the lowest empty state it is so large that the named shells are a poor description. Most metals' empty p shells aren't projected on, so their neighbours' counts and shares take in part of that weight.", "The empty d shells of Ba and Sr are projected on for the shares, and not for the counts.", "The d shells of Ba and Sr are wide enough to take in part of the neighbours' states, so their weight in the filled states can be too high.", "These states are calculated without spin–orbit coupling, which would split Ba 5p and Br 4p.", "The remaining notes are on the crystal's structure and ground state.", "The gap of a halide in r²SCAN+rVV10 is typically 25 to 35% too narrow, by our tests."], "values": {"filled_shells": {"Ba 5p": {"electrons_per_atom": 6.0, "centre_eV": -11.27, "lower_mark_eV": -11.7, "upper_mark_eV": -11.1}, "Br 4p": {"electrons_per_atom": 5.8, "centre_eV": -1.32, "lower_mark_eV": -2.2, "upper_mark_eV": -0.3}}, "shares_within_0.3_eV_of_the_valence_band_top_percent": {"Br 4p": 97, "Ba 5d": 1, "Sr 4d": 1, "the rest": 1}, "shares_within_0.3_eV_of_the_conduction_band_bottom_percent": {"Ba 5d": 53, "Sr 4d": 16, "Br 4p": 5, "the rest": 25}, "shares_of_the_highest_filled_state_percent": {"Br 4p": 99, "the rest": 1}, "shares_of_the_lowest_empty_state_percent": {"the rest": 100}}, "structure": {"cell": {"a": 5.318, "c": 25.943}, "sites": [["Ba", "3a", 0, 0, 0], ["Sr", "3b", 0, 0, 0.5], ["Br", "6c", 0, 0, 0.1284], ["Br", "6c", 0, 0, 0.3784]], "relaxed_in": "r²SCAN+rVV10", "starting_structure": "a calculated one from the Alexandria database"}, "ground_state": {"method": "r²SCAN+rVV10", "program": "our DFT code", "energy_above_hull_meV_per_atom": 30, "magnetic_order": "none"}, "notes_on_the_results": {"notes": ["The highest energy at which Ba 5p holds most of the states is −10.97 eV, and the next band begins 8.20 eV above that."]}, "run_times": {"this_property": ["Our DFT code, r²SCAN+rVV10 single point with density of states, 2 runs (6 atoms, 6×6×6 k-mesh, 12×12×12 k-mesh for the density of states): 7 to 23 s each on 16 vCPUs.", "Of these, the runs added for the analysis of the shells (methods run: r²SCAN+rVV10) used 1.9 vCPU-minutes.", "Of these, the runs added for the analysis of the band edges (methods run: r²SCAN+rVV10) used 6.1 vCPU-minutes.", "A calculation may also rest on runs that weren't added for it."]}}